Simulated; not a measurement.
{"formula": "Zr2Rh5ZnB2", "space_group": "P4/mbm", "property": "relaxed structure and formation energy", "method": {"name": "r²SCAN", "program": "dft", "known_error": "On alloys and other crystals with few anions or none in our tests, it missed measured formation enthalpies by 0.05 eV per atom and volumes by 1.5% on average. Its competing phases and elements may have used any of our builds. Put on one zero, their energies agreed within 0.13 meV per atom in nine of ten, but about one magnetic run in fifty ended in another state."}, "notes": ["A learned potential took the relaxation's first steps, and DFT finished it. No distortion of lower symmetry was looked for, except any that an order of spins or orbitals brings, so the crystal may be unstable against one.", "The hull is built from a list of measured and predicted phases of these elements, in the same method. Most of those were relaxed by a learned potential and then loosely by DFT, which in a few left the potential's cell as it was.", "In our tests the cohesive energies of 22 transition metals missed by 0.4 eV per atom on average, and a compound carries its elements' errors in proportion.", "The states at the Fermi level are averaged over about 0.1 eV.", "A label such as Rh1 counts that element's sites, in the structure's order.", "Our list of phases has no other structure of this formula, so none was compared."], "values": {"formation_energy_eV_per_atom": -0.833, "energy_above_hull_meV_per_atom": 1, "cohesive_energy_eV_per_atom": 6.08, "band_gap_eV": 0.0, "states_at_fermi_level_per_eV_per_atom": 0.28, "unenhanced_sommerfeld_coefficient_mJ_per_K2_per_mol_of_atoms": 0.67, "density_g_per_cm3": 9.72, "volume_Å3_per_atom": 13.4, "magnetic_order": "none", "dimensions_of_bonding": 3, "is_polar": false, "nearest_neighbours_Å": {"Rh–B": 2.21, "Zr–B": 2.61, "Rh–Zn": 2.63}, "neighbours": {"Zr": "3 B (1 at 2.61 and 2 at 2.80 Å), 10 Rh (2 at 2.78, 4 at 2.84 and 4 at 2.94 Å) and 2 Zr at 3.16 Å", "Rh1": "4 B at 2.26 Å, 4 Rh at 2.68 Å and 4 Zr at 2.78 Å", "Rh2": "2 B at 2.21 Å (91° apart), 2 Zn at 2.63 Å, 4 Rh (1 at 2.68, 1 at 2.76 and 2 at 2.98 Å) and 4 Zr (2 at 2.84 and 2 at 2.94 Å)", "Zn": "8 Rh at 2.63 Å [cube]", "B": "6 Rh (4 at 2.21 and 2 at 2.26 Å) and 3 Zr (1 at 2.61 and 2 at 2.80 Å)"}, "shortest_distances_of_other_pairs_Å": {"Zn–Zn": 3.16, "Zr–Zn": 3.4}, "lowest_mixture_of_other_formulas": [{"formula": "Zr2Rh6B", "space_group": "Fm-3m", "share_of_atoms": 0.625, "formation_energy_eV_per_atom": -0.882, "structure_is_by_analogy": true}, {"formula": "ZrB2", "space_group": "P6/mmm", "share_of_atoms": 0.183, "formation_energy_eV_per_atom": -1.063, "structure_is_from": "the Materials Project"}, {"formula": "Rh3Zn4", "space_group": "R-3", "share_of_atoms": 0.138, "formation_energy_eV_per_atom": -0.451, "structure_is_from": "Alexandria"}, {"formula": "Rh17Zn15B6", "space_group": "Pmm2", "share_of_atoms": 0.053, "formation_energy_eV_per_atom": -0.476, "structure_is_from": "the Materials Project"}], "energy_above_that_mixture_meV_per_atom": 1}, "structure": {"cell": {"a": 9.208, "c": 3.16}, "sites": [["Zr", "4g", 0.1758, 0.6758, 0], ["Rh", "2c", 0, 0.5, 0.5], ["Rh", "8j", 0.0708, 0.2174, 0.5], ["Zn", "2a", 0, 0, 0], ["B", "4g", 0.376, 0.876, 0]], "relaxed_in": "r²SCAN", "before_relaxation": {"source": "a calculated one from the Alexandria database", "space_group": "P4/mbm", "cell": {"a": 9.296, "c": 3.178}, "sites": [["Zr", "4g", 0.176, 0.676, 0], ["Rh", "2c", 0, 0.5, 0.5], ["Rh", "8j", 0.0706, 0.2176, 0.5], ["Zn", "2a", 0, 0, 0], ["B", "4g", 0.3759, 0.8759, 0]]}}, "notes_on_the_results": {"notes": ["The formation energy is relative to ω-Zr (lower in r²SCAN than its usual form), fcc Rh, hcp Zn and α-rhombohedral B.", "The relaxed crystal is itself among the listed phases, one from Alexandria.", "No lower state came from starting with parallel spins.", "Its electrons could fill whole bands, but these overlap the next by at least 1.42 eV."]}, "run_times": {"relaxation_and_ground_state": ["The learned potential PET-MAD, first guess at the structure, which DFT may not use (20 atoms): 13 s on 4 vCPUs (Intel Xeon).", "r²SCAN single point, 4 runs (20 atoms): from 11 s (112 k-points, light settings) to 31 s (32 k-points, spin-polarised) on 4 vCPUs, summing to 87 s.", "r²SCAN single point (20 atoms, 324 k-points): 10 s on 16 vCPUs (AMD EPYC).", "r²SCAN relaxation (20 atoms, 144 k-points, 6 steps): 23 s on 16 vCPUs (Intel Xeon).", "r²SCAN single point with band energies (20 atoms, 162 k-points, bands at 114 k-points): 12 s on 16 vCPUs (AMD EPYC).", "Together these used 19 vCPU-minutes."]}}